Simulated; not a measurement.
{"formula": "La2HfO5", "space_group": "Pnma", "property": "phonon spectrum", "method": {"name": "harmonic phonons by finite displacements in r²SCAN", "program": "The DFT code for the forces and phonopy 4.13 for the interpolation, with our own scripts for the force constants and sums", "known_error": "In our tests of r²SCAN on insulators without moments, the highest optical frequency at Γ, without any longitudinal shift, was typically 1.3% from the measured one (91 crystals) and the entropy at 298 K 1.2% (62), with nine in ten within about 6 and 4%, but one soft polar mode was 30% too low."}, "notes": ["The force constants are from frozen waves at 8 distinct wavevectors, on a superlattice that is at least 7 Å across.", "The LO–TO splitting is from Born charges and ε∞ found by perturbation theory with r²SCAN.", "The optical frequencies at Γ are without the shift of the longitudinal modes.", "On a superlattice under 10 Å across the displacements may be off by 5% or more, since it has few of the long waves on which they rest.", "The sums over the modes are given whether or not the crystal survives to each temperature, and leave out anharmonicity and thermal expansion.", "An instability between the calculated wavevectors could be missed, as could a weak one to a uniform strain.", "The Debye temperature is that of a Debye spectrum with the same mean frequency, and can lie far from the usual one, which rests on the sound waves.", "The dispersion's lines are in the reciprocal axes of the conventional cell, and run from Γ up to the wave that doubles the primitive cell. A point with * is interpolated, which is least sure for the lowest branches, and can make a real mode imaginary. At ζ = 0 the longitudinal modes have their shift for that direction. On a superlattice under 10 Å across, a low mode with * can be off by half or more, as one was in our test of HfVGe. Only the lowest and the highest modes are listed, and … stands for the rest.", "Wavevectors q are in the reciprocal axes of the conventional cell.", "The values leave out spin–orbit coupling.", "The remaining notes are on the crystal's structure and ground state.", "The gap in r²SCAN is typically 20 to 30% too narrow, by our tests."], "structure": {"cell": {"a": 11.179, "b": 3.945, "c": 11.897}, "sites": [["La", "4c", 0.1101, 0.25, 0.2212], ["La", "4c", 0.1324, 0.25, 0.5629], ["Hf", "4c", 0.179, 0.25, 0.8821], ["O", "4c", 0.0118, 0.25, 0.8403], ["O", "4c", 0.2304, 0.25, 0.046], ["O", "4c", 0.2642, 0.25, 0.3857], ["O", "4c", 0.2632, 0.25, 0.7327], ["O", "4c", 0.4966, 0.25, 0.1023]], "relaxed_in": "r²SCAN", "starting_structure": "a calculated one from the Materials Project"}, "values": {"has_imaginary_modes": false, "highest_frequency_cm-1": 766, "optical_frequencies_at_gamma_cm-1": [51, 58, 64, 68, 72, 75, 82, 90, 96, 96, 96, 99, 100, 101, 105, 105, 112, 117, 117, 123, 128, 129, 130, 139, 147, 159, 160, 160, 167, 168, 170, 172, 186, 199, 204, 204, 211, 228, 228, 237, 247, 249, 257, 260, 261, 274, 277, 282, 287, 288, 291, 303, 317, 317, 321, 322, 326, 326, 329, 331, 333, 333, 349, 352, 365, 369, 373, 395, 396, 396, 410, 416, 427, 452, 462, 466, 482, 512, 513, 560, 576, 576, 578, 578, 579, 586, 632, 651, 654, 718, 724, 728, 737], "highest_longitudinal_frequency_at_gamma_cm-1": 755, "frequencies_at_zone_boundary_cm-1": {"q = (0, 0, 1/2)": [34, 34, 42, 42, 56, 56, 76, 76, 77, 77, 86, 86, 98, 98, 101, 101, 105, 105, 109, 109, 110, 110, 127, 127, 136, 136, 147, 147, 150, 150, 159, 159, 174, 174, 180, 180, 202, 202, 213, 213, 228, 228, 238, 238, 260, 260, 271, 271, 275, 275, 285, 285, 287, 287, 313, 313, 320, 320, 322, 322, 324, 324, 329, 329, 348, 348, 376, 376, 384, 384, 386, 386, 404, 404, 435, 435, 464, 464, 472, 472, 537, 537, 577, 577, 577, 577, 584, 584, 631, 631, 653, 653, 719, 719, 736, 736], "q = (1/2, 0, 0)": [36, 36, 44, 44, 60, 60, 72, 72, 74, 74, 78, 78, 91, 91, 98, 98, 111, 111, 116, 116, 116, 116, 123, 123, 136, 136, 141, 141, 146, 146, 167, 167, 176, 176, 190, 190, 193, 193, 213, 213, 228, 228, 237, 237, 261, 261, 272, 272, 278, 278, 279, 279, 291, 291, 311, 311, 312, 312, 326, 326, 331, 331, 336, 336, 353, 353, 369, 369, 371, 371, 395, 395, 405, 405, 431, 431, 459, 459, 480, 480, 512, 512, 575, 575, 576, 576, 578, 578, 637, 637, 647, 647, 722, 722, 749, 749], "q = (1/2, 0, 1/2)": [43, 43, 52, 52, 55, 55, 63, 63, 76, 76, 92, 92, 96, 96, 99, 99, 108, 108, 117, 117, 118, 118, 122, 122, 127, 127, 129, 129, 155, 155, 166, 166, 175, 175, 182, 182, 203, 203, 210, 210, 228, 228, 241, 241, 261, 261, 261, 261, 279, 279, 280, 280, 293, 293, 313, 313, 317, 317, 320, 320, 325, 325, 338, 338, 352, 352, 368, 368, 385, 385, 385, 385, 402, 402, 434, 434, 460, 460, 478, 478, 539, 539, 562, 562, 577, 577, 577, 577, 634, 634, 650, 650, 722, 722, 745, 745], "q = (0, 1/2, 1/2)": [89, 89, 95, 95, 99, 99, 105, 105, 111, 111, 112, 112, 118, 118, 118, 118, 123, 123, 129, 129, 138, 138, 148, 148, 175, 175, 175, 175, 184, 184, 184, 184, 188, 188, 193, 193, 213, 213, 220, 220, 226, 226, 230, 230, 244, 244, 244, 244, 258, 258, 262, 262, 278, 278, 288, 288, 299, 299, 315, 315, 328, 328, 335, 335, 352, 352, 359, 359, 387, 387, 390, 390, 443, 443, 447, 447, 488, 488, 491, 491, 540, 540, 541, 541, 549, 549, 554, 554, 618, 618, 627, 627, 763, 763, 766, 766], "q = (0, 1/2, 0)": [90, 90, 91, 91, 98, 98, 103, 103, 109, 109, 114, 114, 114, 114, 117, 117, 118, 118, 134, 134, 146, 146, 149, 149, 171, 171, 177, 177, 179, 179, 181, 181, 192, 192, 196, 196, 212, 212, 213, 213, 230, 230, 236, 236, 243, 243, 244, 244, 263, 263, 264, 264, 279, 279, 286, 286, 308, 308, 312, 312, 321, 321, 332, 332, 350, 350, 358, 358, 382, 382, 389, 389, 462, 462, 463, 463, 477, 477, 479, 479, 537, 537, 538, 538, 552, 552, 557, 557, 618, 618, 627, 627, 763, 763, 766, 766], "q = (1/2, 1/2, 1/2)": [92, 92, 92, 92, 105, 105, 105, 105, 110, 110, 110, 110, 115, 115, 115, 115, 130, 130, 130, 130, 142, 142, 142, 142, 175, 175, 175, 175, 182, 182, 182, 182, 191, 191, 191, 191, 219, 219, 219, 219, 229, 229, 229, 229, 241, 241, 241, 241, 257, 257, 257, 257, 295, 295, 295, 295, 305, 305, 305, 305, 324, 324, 324, 324, 356, 356, 356, 356, 389, 389, 389, 389, 445, 445, 445, 445, 490, 490, 490, 490, 541, 541, 541, 541, 552, 552, 552, 552, 622, 622, 622, 622, 765, 765, 765, 765], "q = (1/2, 1/2, 0)": [93, 93, 93, 93, 104, 104, 104, 104, 109, 109, 109, 109, 113, 113, 113, 113, 126, 126, 126, 126, 146, 146, 146, 146, 176, 176, 176, 176, 181, 181, 181, 181, 191, 191, 191, 191, 214, 214, 214, 214, 234, 234, 234, 234, 241, 241, 241, 241, 263, 263, 263, 263, 291, 291, 291, 291, 311, 311, 311, 311, 320, 320, 320, 320, 353, 353, 353, 353, 387, 387, 387, 387, 463, 463, 463, 463, 478, 478, 478, 478, 537, 537, 537, 537, 555, 555, 555, 555, 622, 622, 622, 622, 765, 765, 765, 765]}, "dispersion_cm-1": {"(ζ, 0, 0)": {"ζ = 0": [0, 0, 0, 51, 58, 64, 68, 72, 75, 82, 92, 96, 96, 96, 99, 100, 101, "…", 654, 718, 728, 737, 755], "ζ = 1/4*": [19, 22, 36, 52, 57, 61, 62, 70, 76, 80, 81, 91, 94, 95, 100, "…", 652, 719, 725, 742, 753], "ζ = 1/2": [36, 36, 44, 44, 60, 60, 72, 72, 74, 74, 78, 78, 91, 91, 98, 98, 111, 111, 116, 116, 116, 116, 123, 123, 136, 136, 141, 141, 147, 147, "…", 578, 578, 637, 637, 647, 647, 722, 722, 749, 749]}, "(0, ζ, 0)": {"ζ = 0": [0, 0, 0, 51, 58, 64, 68, 72, 75, 82, 90, 96, 96, 96, 99, 101, 101, "…", 657, 718, 724, 728, 737], "ζ = 1/4*": [58, 62, 71, 76, 82, 83, 84, 91, 95, 97, 98, 100, 103, 108, 116, "…", 652, 737, 738, 738, 744], "ζ = 1/2": [90, 90, 91, 91, 98, 98, 103, 103, 109, 109, 114, 114, 114, 114, 117, 117, 118, 118, 134, 134, 146, 146, 149, 149, 171, 171, 177, 177, 179, 179, "…", 557, 557, 618, 618, 627, 627, 763, 763, 766, 766]}, "(0, 0, ζ)": {"ζ = 0": [0, 0, 0, 51, 58, 64, 68, 72, 75, 83, 90, 96, 96, 99, 100, 100, 101, "…", 654, 718, 724, 728, 742], "ζ = 1/4*": [18, 22, 35, 47, 58, 59, 65, 73, 78, 82, 86, 97, 97, 100, 100, 102, "…", 654, 718, 722, 731, 740], "ζ = 1/2": [34, 34, 42, 42, 56, 56, 76, 76, 77, 77, 86, 86, 98, 98, 101, 101, 105, 105, 109, 109, 110, 110, 127, 127, 136, 136, 147, 147, 150, 150, "…", 584, 584, 631, 631, 653, 653, 719, 719, 736, 736]}}, "density_of_states": {"bin_width_cm-1": 40, "percent_of_modes": [0, 4, 13, 10, 11, 6, 9, 9, 8, 5, 2, 5, 2, 5, 3, 3, 2, 0, 3, 1]}, "mean_frequency_cm-1": 299, "mean_frequency_by_element_cm-1": {"La": 138, "Hf": 176, "O": 389}, "debye_temperature_of_the_mean_frequency_K": 574, "widest_gap_cm-1": 60, "branch_groups": [{"branches": 80, "range_cm-1": [0, 491], "kinetic_energy_percent": {"O": 56, "La": 30, "Hf": 14}}, {"branches": 8, "range_cm-1": [512, 587], "kinetic_energy_percent": {"O": 96}}, {"branches": 4, "range_cm-1": [618, 658], "kinetic_energy_percent": {"O": 93}}, {"branches": 4, "range_cm-1": [718, 766], "kinetic_energy_percent": {"O": 98}}], "zero_point_energy_meV_per_atom": 55.7, "vibrational_free_energy_meV_per_atom": {"50 K": 55, "100 K": 53, "200 K": 41, "298 K": 21, "600 K": -79, "1000 K": -268}, "vibrational_entropy_J_per_K_mol_atoms": {"50 K": 1.8, "100 K": 6.5, "200 K": 15.9, "298 K": 23.5, "600 K": 39.0, "1000 K": 51.3}, "isochoric_heat_capacity_J_per_K_mol_atoms": {"50 K": 4.0, "100 K": 10.0, "200 K": 17.1, "298 K": 20.4, "600 K": 23.6, "1000 K": 24.4}, "isochoric_specific_heat_at_298_K_J_per_g_K": 0.305, "mean_on_site_force_constant_N_per_m": {"La": 188, "Hf": 497, "O": 168}, "rms_displacement_along_one_axis_at_298_K_Å": {"La": 0.07, "Hf": 0.061, "O": 0.089}, "rms_displacement_along_one_axis_at_0_K_Å": {"La": 0.032, "Hf": 0.028, "O": 0.059}, "rms_displacement_by_axis_at_298_K_Å": {"La": {"a": 0.072, "b": 0.063, "c": 0.074}, "Hf": {"a": 0.064, "b": 0.057, "c": 0.063}, "O": {"a": 0.09, "b": 0.079, "c": 0.097}}}, "ground_state": {"method": "r²SCAN", "program": "dft", "energy_above_hull_meV_per_atom": 30, "magnetic_order": "none"}, "notes_on_the_results": {"notes": ["The zone's boundary is listed only where a wave doubles the cell. The softest mode there has 48% of its kinetic energy on La, 37% on Hf and 15% on O, and moves the atoms mostly along a. O moves furthest."]}, "run_times": {"this_property": ["r²SCAN single point (32 atoms, 24 k-points): 54 s on 4 vCPUs (AMD EPYC).", "r²SCAN single point, 128 runs: from 18 s (32 atoms, 24 k-points) to 99 s (64 atoms, 12 k-points) on 16 vCPUs, summing to 79 min.", "r²SCAN DFPT permittivity and Born charges with their ground state (32 atoms, 20 k-points, further k-points of its own for the field's response): 39 s on 16 vCPUs (AMD EPYC).", "phonopy, phonon spectrum and thermal properties from given force constants (32 atoms): 11 s on 4 vCPUs (Intel Xeon).", "phonopy, phonon density of states from given force constants (32 atoms): 2 s on 4 vCPUs (Intel Xeon).", "phonopy, phonon dispersion from given force constants (32 atoms): 2 s on 4 vCPUs (Intel Xeon).", "Together these used 21 vCPU-hours."]}}